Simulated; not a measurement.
{"material": "amorphous Ge₃₃Sb₂₀Se₄₇", "family": "infrared chalcogenide glasses", "design": {"base": "Se", "second": "Sb", "second_percent": 20, "third": "Ge", "third_percent": 33, "fourth": null, "fourth_percent": 0}, "nominal_atomic_percent": {"Ge": 33.0, "Sb": 20.0, "Se": 47.0}, "method": "One cell of this glass, which learned potentials quenched from the melt and DFT then relaxed. One cell's values scatter about the glass's. The melts were cooled under a load, which was chosen to bring six trial glasses near their measured densities. So fast a quench leaves more disorder than a real glass has, and the composition may really crystallise or unmix. VASP then calculated the cells in r²SCAN+rVV10 at one k-point, without spin. A cell counts as relaxed if no force is over 0.15 eV/Å. A learned potential proposes how the ions follow a strain or a field, and directions in which it slides are pinned. That can leave one cell's modulus a fifth too high. The moduli are Voigt's averages, an upper bound. Neighbours are counted within 0.4 Å of the sum of their covalent radii but not across four-membered rings, and their means are over the atoms. The mean bond length averages each kind of bond's median. The formation energy is from the elements' crystals and molecules, whose runs had their own cutoff and k-meshes, with no correction. The electrons' responses are plain r²SCAN's. The spectrum is of independent electrons on a finer mesh, with the empty bands raised by HSE06's shift. Tauc's line is fitted where α is 100,000 to 400,000 per cm. The index is at 1550 nm, from that spectrum alone. The index leaves out the defects' absorption, below the Tauc gap or under 0.25 eV in r²SCAN. A nearly gapless cell's index can be a fifth from the others'.", "check_against_measurements": {"summary": "Against measurements on chalcogenide films and glasses, this method's mean error, and its root-mean-square error in a change, were: density 3% low and 4% (32 cases, and 1 with no value); Young's modulus 14% low and 20% (32 cases); index 7% high and 11% (18 cases); dielectric constant κ 4% high and 24% (8 cases, and 2 with no value); Tauc gap 22% low and 29% (27 cases). Over amorphous materials of all sorts, they were 1% high and 2% for 50 bond lengths, and 1% high and 13% for 53 coordination numbers. Between like materials the Tauc gap did no better than predicting no change. There were too few cases to judge dielectric constant κ. No formation energy or thermal conductivity was compared.", "properties": {"density": {"bar": "met", "least_change_taken_as_resolved": "10%"}, "Young's modulus": {"bar": "missed, with an error in a change of 20%, against a bar of 13% and 44% for predicting no change", "least_change_taken_as_resolved": "22%"}, "refractive index": {"bar": "missed, with an error in a change of 11%, against a bar of 3.5% and 22% for predicting no change", "least_change_taken_as_resolved": "13%"}, "mean bond length": {"bar": "missed, with an error in a change of 2.7% among films, against a bar of 2% and 22% for predicting no change", "least_change_taken_as_resolved": "4%"}, "mean coordination number": {"bar": "missed, with an error in a change of 13% (15% among films), against a bar of 10% and 69% for predicting no change", "least_change_taken_as_resolved": "17%"}}, "failed": {"Tauc gap, between like materials": "an error in a change of 29%, against a bar of 9% and 24% for predicting no change"}}, "atoms_in_the_cell": {"Ge": 33, "Sb": 20, "Se": 47}, "density_g_per_cm3": 4.993, "youngs_modulus_gpa": 26.507, "mean_coordination": 2.9, "mean_bond_length_angstrom": 2.552, "formation_energy_ev_per_atom": -0.1, "bulk_modulus_gpa": 19.918, "shear_modulus_gpa": 10.369, "failures": [], "structure_from_the_learned_potential": {"cubic_cell_side_angstrom": 14.117, "positions_angstrom": {"Ge": [[7.059, 7.24, 0.628], [4.147, 7.643, 12.795], [10.09, 7.078, 7.831], [0.591, 13.945, 7.198], [13.249, 8.138, 12.301], [2.068, 8.19, 9.518], [9.978, 12.386, 9.688], [13.344, 4.907, 9.413], [3.167, 0.231, 9.818], [7.035, 0.623, 9.707], [10.32, 7.367, 10.299], [4.874, 5.644, 11.244], [9.352, 11.005, 7.744], [6.087, 11.395, 10.915], [2.132, 3.901, 11.797], [11.327, 8.717, 0.97], [7.36, 4.282, 5.632], [11.004, 9.862, 4.842], [13.328, 9.834, 3.777], [0.328, 13.182, 3.353], [8.705, 9.729, 2.243], [0.512, 6.691, 10.827], [0.652, 2.8, 3.609], [12.494, 12.711, 9.944], [1.562, 10.794, 11.992], [3.648, 11.77, 4.486], [8.884, 0.012, 12.666], [9.22, 8.901, 6.491], [8.151, 7.109, 11.576], [9.705, 13.192, 5.23], [9.225, 4.744, 7.393], [0.415, 11.262, 9.791], [4.881, 5.152, 3.972]], "Sb": [[11.685, 0.269, 0.981], [0.833, 9.269, 14.033], [1.551, 7.074, 5.388], [0.297, 1.202, 0.827], [10.989, 1.953, 3.207], [5.281, 9.625, 7.388], [5.66, 13.805, 1.123], [12.94, 10.839, 1.313], [0.791, 0.26, 12.233], [10.802, 2.504, 13.472], [4.867, 10.778, 0.595], [13.383, 3.755, 14.085], [6.164, 12.663, 3.717], [6.59, 2.474, 1.871], [6.136, 9.663, 2.862], [5.8, 0.575, 5.923], [3.318, 1.912, 5.239], [5.684, 3.88, 13.251], [8.354, 3.788, 9.751], [12.186, 5.471, 5.34]], "Se": [[9.415, 9.744, 14.099], [11.08, 3.472, 6.681], [1.744, 6.029, 12.817], [6.968, 8.162, 6.005], [12.672, 3.915, 2.677], [3.374, 4.4, 9.844], [7.212, 5.527, 3.534], [2.21, 12.369, 8.658], [9.318, 0.483, 8.991], [6.681, 0.96, 12.014], [11.541, 9.297, 11.016], [2.744, 12.671, 12.776], [6.348, 2.562, 8.569], [12.704, 12.938, 12.316], [2.721, 13.942, 3.599], [2.969, 10.646, 2.347], [5.452, 13.097, 9.027], [13.461, 0.982, 4.736], [3.404, 9.663, 10.872], [0.536, 4.607, 5.778], [3.402, 6.931, 3.539], [7.782, 12.157, 6.387], [6.562, 8.624, 12.626], [12.421, 7.108, 7.402], [14.05, 7.582, 3.416], [8.227, 13.443, 0.812], [0.543, 11.295, 5.072], [0.431, 9.439, 8.289], [3.297, 2.525, 13.291], [4.195, 3.216, 2.722], [8.359, 5.516, 13.313], [4.903, 5.94, 0.626], [10.11, 11.511, 3.269], [11.968, 6.816, 13.843], [10.163, 7.878, 2.939], [8.607, 11.812, 11.551], [11.261, 5.236, 10.808], [7.553, 2.036, 4.654], [12.966, 0.61, 8.857], [11.413, 11.778, 6.549], [3.826, 7.446, 8.037], [5.048, 4.589, 6.287], [2.309, 1.619, 7.775], [14.078, 3.138, 11.25], [9.475, 3.371, 1.41], [6.823, 6.048, 9.776], [7.0, 9.729, 9.325]]}}, "structure_relaxed_by_dft": {"cubic_cell_side_angstrom": 14.164, "positions_angstrom": {"Ge": [[7.198, 7.292, 0.64], [4.198, 7.533, 12.894], [9.908, 7.254, 7.833], [0.679, 14.014, 7.24], [13.311, 8.133, 12.382], [2.068, 8.202, 9.682], [9.983, 12.273, 9.521], [13.399, 5.001, 9.473], [3.292, 0.163, 9.883], [7.121, 0.573, 9.639], [10.348, 7.425, 10.321], [4.967, 5.539, 11.376], [9.298, 10.82, 7.582], [6.238, 11.46, 11.04], [2.185, 3.86, 11.857], [11.434, 8.788, 1.003], [7.359, 4.359, 5.752], [11.173, 9.936, 4.869], [13.445, 9.995, 3.75], [0.314, 13.342, 3.414], [8.815, 9.891, 2.263], [0.544, 6.69, 10.94], [0.657, 2.914, 3.65], [12.476, 12.709, 9.896], [1.536, 10.852, 11.999], [3.684, 11.94, 4.551], [8.945, 0.01, 12.702], [8.927, 8.711, 6.097], [8.201, 7.132, 11.624], [9.76, 13.281, 5.291], [9.239, 4.843, 7.456], [0.379, 11.292, 9.8], [4.917, 5.178, 3.975]], "Sb": [[11.649, 0.215, 1.005], [0.906, 9.286, 14.044], [1.553, 7.05, 5.404], [0.226, 1.086, 0.809], [11.023, 2.041, 3.144], [5.05, 9.687, 7.739], [5.557, 13.832, 1.027], [13.12, 10.869, 1.212], [0.631, 0.245, 12.231], [10.872, 2.423, 13.459], [4.865, 10.849, 0.665], [13.463, 3.682, 14.113], [6.232, 12.752, 3.657], [6.633, 2.288, 2.092], [6.225, 9.725, 2.856], [5.766, 0.569, 5.883], [3.292, 2.019, 5.242], [5.762, 3.805, 13.396], [8.387, 3.8, 9.773], [12.119, 5.555, 5.327]], "Se": [[9.531, 9.828, 14.148], [11.08, 3.538, 6.708], [1.77, 5.964, 12.928], [6.508, 8.249, 6.177], [12.738, 4.001, 2.555], [3.469, 4.342, 9.939], [7.256, 5.637, 3.666], [2.21, 12.389, 8.668], [9.386, 0.405, 8.93], [6.756, 0.944, 11.94], [11.623, 9.317, 11.098], [2.698, 12.777, 12.726], [6.454, 2.519, 8.483], [12.639, 12.921, 12.313], [2.731, 14.115, 3.597], [2.98, 10.764, 2.44], [5.515, 13.081, 9.04], [13.49, 1.115, 4.768], [3.407, 9.716, 10.961], [0.43, 4.622, 5.789], [3.207, 6.722, 3.421], [7.775, 12.214, 6.344], [6.619, 8.635, 12.678], [12.272, 7.239, 7.305], [14.145, 7.679, 3.45], [8.123, 13.426, 0.733], [0.641, 11.439, 5.063], [0.422, 9.392, 8.388], [3.374, 2.485, 13.358], [4.258, 3.199, 2.769], [8.404, 5.511, 13.334], [4.987, 5.949, 0.676], [10.231, 11.634, 3.285], [12.063, 6.846, 13.973], [10.248, 7.982, 2.957], [8.74, 11.863, 11.548], [11.301, 5.306, 10.87], [7.585, 2.074, 4.729], [13.1, 0.602, 8.951], [11.412, 11.886, 6.613], [3.81, 7.398, 8.272], [4.983, 4.578, 6.293], [2.455, 1.601, 7.835], [0.057, 3.127, 11.12], [9.519, 3.335, 1.308], [6.848, 6.01, 9.826], [7.033, 9.762, 9.413]]}}, "run_times": ["melt and quench on a learned NEP in LAMMPS, and an anneal on PET-MAD-S 1.6, 6 runs (100 atoms): 864 to 956 s each on 4 vCPUs (Intel Xeon).", "r²SCAN+rVV10 relaxation in VASP, 6 runs (100 atoms): 684 to 1,559 s each on 16 vCPUs (AMD EPYC).", "r²SCAN response to a field in VASP, 4 runs (100 atoms): 1,944 to 3,808 s each on 16 vCPUs (AMD EPYC).", "r²SCAN+rVV10 force constants in VASP, 4 runs (100 atoms): 450 to 695 s each on 16 vCPUs (AMD EPYC, Intel Xeon).", "r²SCAN+rVV10 elastic constants in VASP, 6 runs (100 atoms): 667 to 1,242 s each on 16 vCPUs (AMD EPYC, Intel Xeon).", "HSE06 levels in VASP, 4 runs (100 atoms): 142 to 264 s each on 16 vCPUs (AMD EPYC, Intel Xeon).", "r²SCAN optical spectrum in VASP, 4 runs (100 atoms): 321 to 595 s each on 16 vCPUs (AMD EPYC, Intel Xeon)."]}